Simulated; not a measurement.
{"material": "amorphous Si₉₀Al₁₀ oxynitride with 67% N", "family": "silicate glasses and oxynitrides", "design": {"base": "Si", "second": "Al", "second_percent": 10, "third": null, "third_percent": 0, "fourth": null, "fourth_percent": 0, "nitrogen": 67}, "nominal_atomic_percent": {"Al": 4.06, "N": 39.77, "O": 19.59, "Si": 36.58}, "method": "One cell of this glass, which learned potentials quenched from the melt and DFT then relaxed. One cell's values scatter about the glass's. Springs kept the hot anions from pairing. So fast a quench leaves more disorder than a real glass has, and the composition may really crystallise or unmix. VASP then calculated the cells in r²SCAN+rVV10 at one k-point, without spin. A cell counts as relaxed if no force is over 0.15 eV/Å. A learned potential proposes how the ions follow a strain or a field, and directions in which it slides are pinned. That can leave one cell's modulus a fifth too high. The moduli are Voigt's averages, an upper bound. Neighbours are counted within 1.32 times the cation's usual distance to its three nearest anions, and their means are over the cations. The mean bond length averages each kind of bond's median. The formation energy is from the elements' crystals and molecules, whose runs had their own cutoff and k-meshes, with no correction. The electrons' responses are plain r²SCAN's. The spectrum is of independent electrons on a finer mesh, with the empty bands raised by HSE06's shift. Tauc's line is fitted where α is 30,000 to 200,000 per cm, and no gap is given where it ends well below the cells' lowest transitions. The index is at 633 nm, from ε∞ in a finite field, with that spectrum's dispersion.", "check_against_measurements": {"summary": "Against measurements on dense films and bulk glasses of oxides and oxynitrides, this method's mean error, and its root-mean-square error in a change, were: density 1% low and 5% (45 cases); Young's modulus 18% low and 21% (29 cases); index 1% high and 3% (34 cases); dielectric constant κ 3% low and 37% (76 cases); Tauc gap 13% low and 23% (31 cases, and 1 with no value). Over amorphous materials of all sorts, they were 1% high and 2% for 50 bond lengths, and 1% high and 13% for 53 coordination numbers. No formation energy or thermal conductivity was compared.", "properties": {"density": {"bar": "met", "least_change_taken_as_resolved": "12%"}, "Young's modulus": {"bar": "missed, with an error in a change of 21% (23% among films), against a bar of 11% and 64% for predicting no change", "least_change_taken_as_resolved": "26%"}, "refractive index": {"bar": "missed, with an error in a change of 4.1% among films, against a bar of 3.5% and 19% for predicting no change", "least_change_taken_as_resolved": "7%"}, "dielectric constant κ": {"bar": "missed, with an error in a change of 37% (45% among films), against a bar of 15% and 90% for predicting no change", "least_change_taken_as_resolved": "45%"}, "Tauc gap": {"bar": "missed, with an error in a change of 23%, against a bar of 9% and 39% for predicting no change", "least_change_taken_as_resolved": "26%"}, "mean bond length": {"bar": "missed, with an error in a change of 2.7% among films, against a bar of 2% and 22% for predicting no change", "least_change_taken_as_resolved": "4%"}, "mean coordination number": {"bar": "missed, with an error in a change of 13% (15% among films), against a bar of 10% and 69% for predicting no change", "least_change_taken_as_resolved": "17%"}}}, "atoms_in_the_cell": {"Al": 4, "N": 40, "O": 20, "Si": 37}, "density_g_per_cm3": 2.939, "youngs_modulus_gpa": 201.351, "mean_coordination": 4.0, "mean_bond_length_angstrom": 1.723, "formation_energy_ev_per_atom": -1.625, "static_dielectric_constant": 7.576, "refractive_index": 1.892, "tauc_gap_ev": 4.808, "bulk_modulus_gpa": 131.713, "shear_modulus_gpa": 80.85, "electronic_dielectric_constant": 3.495, "hse06_gap_between_levels_at_gamma_ev": 4.418, "failures": [], "structure_from_the_learned_potential": {"cubic_cell_side_angstrom": 10.472, "positions_angstrom": {"Al": [[1.65, 5.964, 6.006], [5.194, 8.667, 6.224], [7.475, 2.829, 5.184], [1.826, 0.849, 5.855]], "N": [[5.197, 0.238, 1.39], [6.541, 5.574, 9.587], [7.145, 9.382, 10.136], [0.818, 2.458, 5.62], [1.357, 2.77, 0.665], [2.482, 4.534, 6.807], [9.115, 2.632, 1.218], [10.173, 5.479, 7.818], [2.371, 3.48, 4.011], [10.306, 4.262, 2.949], [0.255, 2.815, 8.442], [3.84, 6.477, 8.685], [6.464, 2.596, 2.581], [7.609, 4.87, 1.67], [6.332, 7.978, 7.761], [9.511, 9.426, 3.093], [8.064, 6.322, 6.247], [6.979, 4.525, 4.485], [5.965, 2.498, 6.199], [0.091, 5.519, 5.208], [5.706, 5.287, 6.964], [2.224, 9.231, 9.685], [7.93, 0.892, 4.751], [3.477, 8.401, 5.692], [1.286, 9.899, 4.856], [1.069, 7.593, 6.78], [3.337, 1.816, 6.092], [5.623, 7.169, 5.019], [7.128, 8.976, 2.712], [2.155, 4.296, 9.462], [10.358, 4.953, 0.276], [9.079, 7.892, 8.461], [2.71, 5.008, 1.683], [8.842, 3.498, 6.319], [4.833, 4.912, 2.789], [3.011, 7.279, 0.806], [1.552, 9.377, 2.013], [8.241, 7.319, 0.865], [4.624, 9.893, 8.531], [0.462, 1.409, 2.975]], "O": [[4.737, 1.233, 3.984], [6.709, 2.626, 10.397], [2.109, 10.142, 7.217], [2.618, 1.385, 9.049], [8.297, 8.995, 6.065], [9.017, 6.717, 3.321], [1.207, 6.932, 9.347], [4.362, 3.613, 8.379], [0.305, 0.582, 0.282], [8.548, 3.927, 9.257], [7.271, 0.104, 7.748], [5.549, 6.762, 1.193], [3.829, 2.502, 1.953], [3.678, 7.493, 3.011], [5.503, 10.317, 5.894], [9.524, 0.88, 6.885], [2.892, 6.008, 4.79], [1.047, 6.907, 2.921], [10.102, 8.771, 0.157], [7.813, 0.587, 1.739]], "Si": [[8.632, 8.389, 10.06], [2.504, 3.252, 5.732], [6.982, 6.159, 0.689], [5.595, 6.379, 8.329], [5.022, 1.513, 2.427], [7.492, 2.189, 1.288], [1.92, 8.855, 6.094], [6.551, 9.825, 1.279], [0.613, 10.118, 3.318], [4.896, 1.309, 5.595], [6.969, 3.829, 9.282], [6.434, 4.298, 2.905], [0.156, 7.102, 8.124], [5.71, 3.617, 7.431], [1.561, 4.483, 0.578], [9.289, 4.296, 1.51], [1.002, 9.605, 0.37], [3.059, 10.337, 8.679], [10.409, 5.897, 3.609], [4.09, 6.183, 1.748], [0.148, 1.815, 1.31], [1.663, 2.609, 9.437], [3.967, 7.157, 4.659], [3.433, 3.872, 2.714], [10.082, 4.354, 9.09], [10.042, 2.435, 6.892], [2.708, 7.513, 9.661], [8.562, 8.026, 2.476], [8.152, 0.133, 6.347], [7.999, 7.766, 7.117], [6.238, 9.645, 8.646], [8.07, 10.344, 3.366], [9.336, 5.158, 6.324], [0.74, 2.928, 3.833], [6.545, 5.826, 5.52], [3.235, 4.805, 8.29], [2.205, 7.82, 2.201]]}}, "structure_relaxed_by_dft": {"cubic_cell_side_angstrom": 10.463, "positions_angstrom": {"Al": [[1.72, 5.916, 6.006], [5.185, 8.684, 6.271], [7.511, 2.841, 5.102], [1.811, 0.816, 5.87]], "N": [[5.267, 0.286, 1.314], [6.45, 5.702, 9.675], [7.147, 9.335, 10.141], [0.829, 2.437, 5.635], [1.301, 2.762, 0.677], [2.622, 4.473, 6.809], [9.038, 2.611, 1.189], [10.175, 5.442, 7.802], [2.362, 3.44, 3.995], [10.281, 4.249, 2.922], [0.19, 2.809, 8.466], [3.866, 6.462, 8.665], [6.441, 2.564, 2.617], [7.511, 4.792, 1.379], [6.36, 7.963, 7.753], [9.506, 9.388, 3.144], [8.137, 6.352, 6.188], [7.038, 4.573, 4.376], [5.911, 2.531, 6.05], [0.167, 5.451, 5.188], [5.861, 5.297, 6.938], [2.231, 9.225, 9.679], [7.921, 0.912, 4.762], [3.486, 8.406, 5.703], [1.271, 9.873, 4.869], [1.101, 7.534, 6.776], [3.344, 1.767, 6.101], [5.646, 7.193, 5.021], [7.106, 8.947, 2.764], [2.237, 4.217, 9.487], [10.304, 4.924, 0.216], [9.099, 7.862, 8.469], [2.646, 5.022, 1.69], [8.842, 3.491, 6.274], [4.797, 4.883, 2.736], [3.025, 7.297, 0.816], [1.564, 9.408, 2.022], [8.266, 7.353, 0.919], [4.616, 9.835, 8.435], [0.397, 1.398, 2.986]], "O": [[4.623, 1.155, 3.92], [6.621, 2.64, 10.424], [2.089, 10.11, 7.222], [2.601, 1.38, 9.023], [8.307, 9.013, 6.073], [8.988, 6.647, 3.31], [1.245, 6.874, 9.339], [4.574, 3.674, 8.434], [0.261, 0.567, 0.274], [8.35, 3.973, 9.123], [7.25, 0.133, 7.764], [5.531, 6.881, 1.377], [3.81, 2.502, 1.89], [3.637, 7.492, 3.038], [5.563, 10.302, 5.839], [9.516, 0.868, 6.897], [2.973, 5.973, 4.812], [1.031, 6.931, 2.936], [10.142, 8.718, 0.178], [7.847, 0.528, 1.773]], "Si": [[8.67, 8.386, 10.064], [2.503, 3.195, 5.714], [6.91, 6.376, 0.751], [5.602, 6.406, 8.301], [4.974, 1.492, 2.389], [7.431, 2.076, 1.319], [1.916, 8.822, 6.09], [6.569, 9.78, 1.303], [0.604, 10.105, 3.334], [4.861, 1.244, 5.518], [7.101, 4.159, 10.085], [6.367, 4.261, 2.87], [0.185, 7.058, 8.123], [5.41, 3.711, 7.062], [1.536, 4.472, 0.557], [9.315, 4.264, 1.478], [1.015, 9.604, 0.374], [3.051, 10.314, 8.656], [10.417, 5.876, 3.603], [4.038, 6.206, 1.794], [0.099, 1.791, 1.315], [1.622, 2.579, 9.444], [3.993, 7.176, 4.672], [3.38, 3.855, 2.671], [9.946, 4.322, 9.053], [10.019, 2.422, 6.891], [2.719, 7.512, 9.657], [8.567, 8.021, 2.538], [8.134, 0.151, 6.357], [8.037, 7.768, 7.105], [6.238, 9.632, 8.657], [8.064, 10.304, 3.421], [9.372, 5.145, 6.29], [0.717, 2.908, 3.835], [6.645, 5.89, 5.432], [3.276, 4.781, 8.342], [2.187, 7.842, 2.201]]}}, "run_times": ["melt and quench on the learned potential PET-MAD-S 1.6 (with VASP's single points, to correct its pressure), 6 runs (98 to 101 atoms): 3,568 to 6,282 s each on 4 vCPUs (AMD EPYC, Intel Xeon).", "r²SCAN+rVV10 relaxation in VASP, 6 runs (98 to 101 atoms): 258 to 2,233 s each on 16 vCPUs (AMD EPYC).", "r²SCAN response to a field in VASP, 4 runs (101 atoms): 856 to 1,073 s each on 16 vCPUs (AMD EPYC).", "r²SCAN+rVV10 force constants in VASP, 4 runs (101 atoms): 381 to 895 s each on 16 vCPUs (AMD EPYC).", "r²SCAN+rVV10 elastic constants in VASP, 6 runs (98 to 101 atoms): 497 to 1,211 s each on 16 vCPUs (AMD EPYC, Intel Xeon).", "HSE06 levels in VASP, 4 runs (101 atoms): 73 to 126 s each on 16 vCPUs (AMD EPYC, Intel Xeon).", "r²SCAN optical spectrum in VASP, 4 runs (101 atoms): 332 to 552 s each on 16 vCPUs (AMD EPYC, Intel Xeon)."]}